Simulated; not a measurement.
{"formula": "YAg2CuF8", "space_group": "P-1", "property": "plasma frequency and Fermi velocity", "method": {"name": "r²SCAN+U (U = 3 eV on Cu)", "program": "The DFT code and BoltzTraP2 26.3.1", "known_error": "In our tests on 28 metals, its plasma frequencies missed the measured ones by 13% in the median and were mostly too high, most of all in the magnets Fe and FeSn, at 1.7 and 2.6 times the measured."}, "notes": ["BoltzTraP2 interpolated the bands from 1684 irreducible k-points. The sums over the Fermi surface are at 300 K, without spin–orbit coupling. The plasma frequency is Drude's, unscreened. All electrons are taken to have one mean free path λ, which isn't calculated. Correlations that make electrons heavier are left out.", "These figures depend on the U, and this method can leave a real Mott insulator metallic.", "These are the figures of the magnetic order that is given, and can change much with that order.", "The remaining notes are on the crystal's structure and ground state.", "r²SCAN+U can choose the wrong magnetic order, or give one to a crystal that really has none."], "caution": "The crystal's structure or ground state is in some doubt; see the notes after the results.", "structure": {"cell": {"a": 3.885, "b": 5.322, "c": 7.866, "alpha": 88.05, "beta": 89.47, "gamma": 87.21}, "sites": [["Ag", "2i", 0.4733, 0.479, 0.269], ["Y", "1a", 0, 0, 0], ["Cu", "1b", 0, 0, 0.5], ["F", "2i", 0.0219, 0.1314, 0.2762], ["F", "2i", 0.0219, 0.3364, 0.8279], ["F", "2i", 0.3861, 0.759, 0.4714], ["F", "2i", 0.4997, 0.7849, 0.9458]], "relaxed_in": "r²SCAN+U (U = 3 eV on Cu)", "starting_structure": "a calculated one from the Alexandria database"}, "values": {"plasma_frequency_eV": 0.63, "rms_fermi_velocity_1e5_m_per_s": 0.84, "resistivity_times_mean_free_path_1e-16_ohm_m2": 112, "lowest_plasma_frequency_eV": 0.34, "highest_plasma_frequency_eV": 0.88, "resistivity_times_mean_free_path_along_best_axis_1e-16_ohm_m2": 60.4, "resistivity_times_mean_free_path_along_worst_axis_1e-16_ohm_m2": 308, "spin_polarisation_of_current_percent": 100}, "ground_state": {"method": "r²SCAN+U", "program": "dft", "energy_above_hull_meV_per_atom": 61, "magnetic_order": "ferrimagnetic"}, "notes_on_the_results": {"notes": ["The plasma frequency is 0.88 eV at 17° from [101], 0.54 at 23° from the normal to the bc plane and 0.34 at 27° from the normal to the ac plane, with a root mean square of 0.63.", "The resistivity times λ is 60.4 × 10⁻¹⁶ Ω m² at 17° from [101], 143 at 24° from the normal to the bc plane and 308 at 28° from b, with a harmonic mean of 112.", "The mean plasma frequency is 0.63 eV for the spin of the positive moments and 0.00 eV for the spin of the negative moments, which add in squares. In these sums the two spins have 0.29 and 0.00 states per eV and atom. With one relaxation time, the current's spin polarisation is 100%, in favour of the spin of the positive moments.", "The remaining notes are on the crystal's structure and ground state.", "The ground state's Fermi level lies about 0.2 eV below a gap of about 1.5 eV, with 1 hole between them for every 12 atoms.", "The crystal comes out as a metal with its U, which suits insulators: a U favours moments, and an order of charges or orbitals that would open a gap can be missed."]}, "run_times": {"this_property": ["r²SCAN+U single point with band energies, 8 runs (12 atoms, 600 k-points, spin-polarised): from 46 s (bands at 211 k-points) to 68 s (bands at 561 k-points) on 16 vCPUs (AMD EPYC), summing to 7.3 min.", "BoltzTraP2, band interpolation and Boltzmann transport, 3 runs (12 atoms, 4 bands): from 3 s (211 irreducible k-points) to 8 s (1,684 irreducible k-points) on 4 vCPUs (AMD EPYC), summing to 15 s.", "Together these used 2.0 vCPU-hours."]}}